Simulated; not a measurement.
{"formula": "MnFe3", "space_group": "Imm2", "property": "magnetic ground state among collinear orders", "method": {"name": "r²SCAN", "program": "dft", "known_error": "On metals of V to Ni other than oxides and halides in our tests, it told rightly whether a magnet has a net moment or is an antiferromagnet in 82 of 96, made strong magnets' net moments 14% too large on average, and gave moments to 13 of 22 that have no magnetic order. Its competing phases and elements may have used any of our builds. Put on one zero, their energies agreed within 0.13 meV per atom in nine of ten, but about one magnetic run in fifty ended in another state."}, "notes": ["The moments are spins alone, and a site's is that within a sphere whose radius is about 0.4 of its atom's shortest bond.", "A label such as Fe1 counts that element's sites, in the structure's order.", "Moments that are too large can reverse the polarisation's sign, as they do in iron.", "r²SCAN puts the magnetic metals Cr, Fe and Co too low in energy beside many of their compounds, so one that has been made can seem unstable, most of all where that element is among its competing phases.", "In our tests r²SCAN made most magnetic metals' net moments too large, a few by over half. A weak moment can be several times too large, and even a large one may not be real."], "caution": "Some of these results are doubtful; see the notes after them.", "structure": {"cell": {"a": 2.493, "b": 8.618, "c": 4.78}, "sites": [["Mn", "2a", 0, 0, 0], ["Fe", "2b", 0, 0.5, -0.0113], ["Fe", "4d", 0, 0.2489, 0.7126]], "relaxed_in": "r²SCAN", "starting_structure": "a calculated one from the Alexandria database"}, "values": {"magnetic_order": "ferromagnetic", "kind_of_order_is_decided_in_this_method": true, "net_moment_μB_per_formula_unit": 12.13, "magnetisation_T": 2.75, "site_moments_μB": {"Mn": 3.56, "Fe1": 2.93, "Fe2": 2.96}, "spin_polarisation_at_fermi_level_percent": -53, "list_of_orders": [{"order": "parallel spins", "energy_meV_per_magnetic_atom": 0}, {"order": "spins opposed in none of the Mn–Mn pairs at 2.49 Å, half of the Fe1–Fe2 pairs at 2.53 Å, none of the Fe2–Mn pairs at 2.55 Å and all of the Fe1–Mn pairs at 2.65 Å", "energy_meV_per_magnetic_atom": 97}, {"order": "Fe opposed to Mn (spins opposed in none of the Mn–Mn pairs at 2.49 Å, none of the Fe1–Fe2 pairs at 2.53 Å, all of the Fe2–Mn pairs at 2.55 Å and all of the Fe1–Mn pairs at 2.65 Å)", "energy_meV_per_magnetic_atom": 105}, {"order": "spins opposed in all of the Mn–Mn pairs at 2.49 Å, none of the Fe1–Fe2 pairs at 2.53 Å, all of the Fe2–Mn pairs at 2.55 Å and half of the Fe1–Mn pairs at 2.65 Å", "energy_meV_per_magnetic_atom": 234}]}, "ground_state": {"method": "r²SCAN", "program": "dft", "energy_above_hull_meV_per_atom": 157}, "notes_on_the_results": {"notes": ["By their coarse meshes of k-points, the list's energies can be several meV off.", "The polarisation is averaged over about 0.1 eV, and is negative since it favours the minority spin.", "Another structure of this formula, one from the Materials Project in space group P4/mmm, lies 78 meV per atom below the crystal.", "This is the lowest state found from 18 collinear starts. The list's distances and energies, per Mn or Fe atom, are from rougher runs with fewer k-points, on the structure relaxed from parallel spins. With the two compared states relaxed and with the full k-points, the best other state lies 70 meV per Mn or Fe atom higher. The list leaves out further states, from +188 up.", "The best other state, which lay at +97 meV per Mn or Fe atom in the rougher runs, has relaxed into a structure that differs from the ground state's by a strain of up to 4.9% and shifts of up to 0.13 Å. A start with parallel spins that is relaxed from there reaches no clearly lower form."]}}